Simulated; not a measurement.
{"formula": "K2CdZn2Te4", "space_group": "C2/m", "property": "electric field gradients and quadrupole couplings", "method": {"name": "r²SCAN+rVV10", "program": "dft", "known_error": "In our tests on 74 crystals, 83 quadrupole couplings of various elements lay typically 10% from the measured ones, and within 25% four times in five, though small ones can be far off."}, "notes": ["The gradients are for atoms at rest. Vzz is the tensor's principal value of largest size. A coupling is the size of eQVzz/h, for the isotope's tabulated quadrupole moment Q (Stone, IAEA, INDC(NDS)-0833, 2021). A site's number counts its element's sites in the structure's order.", "Spin–orbit coupling is left out, which can move the gradients at and beside Te. In our tests it moved some heavy elements' by next to nothing, and Bi's in Bi₂Se₃ by over half.", "The remaining notes are on the crystal's structure and ground state.", "The gap in r²SCAN+rVV10 is typically 20 to 30% too narrow, by our tests."], "caution": "Some of these results are doubtful; see the notes after them.", "structure": {"cell": {"a": 16.901, "b": 4.277, "c": 8.184, "beta": 109.52}, "sites": [["K", "4i", 0.1246, 0, 0.5435], ["Cd", "2a", 0, 0, 0], ["Zn", "4i", 0.3261, 0, 0.0183], ["Te", "4i", 0.2114, 0, 0.1922], ["Te", "4i", 0.48, 0, 0.2323]], "relaxed_in": "r²SCAN+rVV10", "starting_structure": "a calculated one from the Alexandria database"}, "values": {"sites": {"K": {"Vzz_1e21_V_per_m2": -0.27, "asymmetry": 0.81, "isotope": "39K", "quadrupole_coupling_size_MHz": 0.391, "highest_NQR_line_MHz": 0.216}, "Cd": {"Vzz_1e21_V_per_m2": 15.0, "asymmetry": 0.04}, "Zn": {"Vzz_1e21_V_per_m2": -2.58, "asymmetry": 0.4, "Vzz_axis": "at 14° to its shortest bond (to Te)", "isotope": "67Zn", "quadrupole_coupling_size_MHz": 7.62, "highest_NQR_line_MHz": 2.22}, "Te1": {"Vzz_1e21_V_per_m2": -9.96, "asymmetry": 0.26}, "Te2": {"Vzz_1e21_V_per_m2": 11.2, "asymmetry": 0.97}}}, "ground_state": {"method": "r²SCAN+rVV10", "program": "dft", "energy_above_hull_meV_per_atom": 31, "magnetic_order": "none"}, "notes_on_the_results": {"notes": ["Where the asymmetry is near 1, Vzz's sign and axis say little."]}, "run_times": {"this_property": ["r²SCAN+rVV10 single point with electric field gradients (9 atoms, 160 k-points): 14 s on 16 vCPUs (Intel Xeon)."]}}